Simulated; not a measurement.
{"formula": "Ta4Ge2C", "space_group": "Pbam", "property": "relaxed structure and formation energy", "method": {"name": "r²SCAN", "program": "our DFT code", "known_error": "On alloys and other crystals with few anions or none in our tests, it missed measured formation enthalpies by 0.05 eV per atom and volumes by 1.5% on average. Its competing phases and elements may have used any of our builds. Put on one zero, their energies agreed within 0.13 meV per atom in nine of ten, but about one magnetic run in fifty ended in another state."}, "notes": ["A learned potential took the relaxation's first steps, and DFT finished it. No distortion of lower symmetry was looked for, except any that an order of spins or orbitals brings, so the crystal may be unstable against one.", "The values with spin–orbit coupling rest on a further run, with no atom moved. All the others leave it out. In our tests on six compounds, our DFT code and VASP differed by 0.01 eV per atom on average in the coupling's effect on the formation energy.", "The hull is built from a list of measured and predicted phases of these elements, in the same method. Most of those were relaxed by a learned potential and then loosely by DFT, which in a few left the potential's cell as it was.", "In our tests the cohesive energies of 22 transition metals missed by 0.4 eV per atom on average, and a compound carries its elements' errors in proportion.", "The states at the Fermi level are averaged over about 0.1 eV.", "A label such as Ta1 counts that element's sites, in the structure's order.", "The formation energy is relative to bcc Ta, diamond Ge and graphite.", "Our list of phases has no other structure of this formula, so none was compared."], "values": {"formation_energy_eV_per_atom": -0.452, "energy_above_hull_meV_per_atom": 55, "cohesive_energy_eV_per_atom": 7.19, "band_gap_eV": 0.0, "states_at_fermi_level_per_eV_per_atom": 0.37, "unenhanced_sommerfeld_coefficient_mJ_per_K2_per_mol_of_atoms": 0.86, "density_g_per_cm3": 13.36, "volume_Å3_per_atom": 15.64, "magnetic_order": "none", "formation_energy_with_spin_orbit_eV_per_atom": -0.463, "band_gap_with_spin_orbit_eV": 0.0, "states_at_fermi_level_with_spin_orbit_per_eV_per_atom": 0.34, "dimensions_of_bonding": 3, "is_polar": false, "nearest_neighbours_Å": {"Ta–C": 2.17, "Ta–Ge": 2.65}, "neighbours": {"Ta1": "2 C at 2.20 Å (95° apart), 3 Ge (1 at 2.70, 1 at 2.73 and 1 at 2.89 Å) and 9 Ta at 2.97 to 3.24 Å", "Ta2": "1 C at 2.17 Å, 4 Ge (2 at 2.65 and 2 at 2.66 Å) and 8 Ta (4 at 3.00, 2 at 3.17 and 2 at 3.24 Å)", "Ge": "7 Ta at 2.65 to 2.89 Å and 1 Ge at 2.94 Å", "C": "6 Ta (2 at 2.17 and 4 at 2.20 Å) [CTa₆ octahedron, angles 85 to 95°]"}, "lowest_mixture_of_other_formulas": [{"formula": "Ta10Ge6C", "space_group": "P-31m", "share_of_atoms": 0.773, "formation_energy_eV_per_atom": -0.458, "structure_is_by_analogy": true}, {"formula": "Ta6C5", "space_group": "P3_112", "share_of_atoms": 0.214, "formation_energy_eV_per_atom": -0.718, "structure_is_by_analogy": true}, {"formula": "Ge", "share_of_atoms": 0.013}], "energy_above_that_mixture_meV_per_atom": 55}, "structure": {"cell": {"a": 6.895, "b": 9.8, "c": 3.241}, "sites": [["Ta", "4g", 0.1866, 0.0755, 0], ["Ta", "4h", 0.1339, 0.7994, 0.5], ["Ge", "4g", 0.0717, 0.3588, 0], ["C", "2b", 0, 0, 0.5]], "relaxed_in": "r²SCAN", "before_relaxation": {"source": "a calculated one from the Alexandria database", "space_group": "Pbam", "cell": {"a": 6.956, "b": 9.866, "c": 3.247}, "sites": [["Ta", "4g", 0.1862, 0.075, 0], ["Ta", "4h", 0.1343, 0.8002, 0.5], ["Ge", "4g", 0.0703, 0.3598, 0], ["C", "2b", 0, 0, 0.5]]}}, "notes_on_the_results": {"notes": ["No lower state came from starting with parallel spins."]}, "run_times": {"relaxation_and_ground_state": ["The learned potential PET-MAD, first guess at the structure, which DFT may not use (14 atoms): 10 s on 4 vCPUs (AMD EPYC).", "Our DFT code, r²SCAN single point, 2 runs (14 atoms): 13 s (162 k-points, light settings) and 16 s (48 k-points, spin-polarised) on 4 vCPUs (AMD EPYC).", "Our DFT code, r²SCAN single point, 3 runs (14 atoms): from 11 s (432 k-points) to 12 s (162 k-points, spin-polarised, light settings) on 16 vCPUs (AMD EPYC), summing to 34 s.", "Our DFT code, r²SCAN relaxation, 2 runs (14 atoms): 11 s (192 k-points, 6 steps) and 28 s (432 k-points, 5 steps) on 16 vCPUs (AMD EPYC).", "Our DFT code, r²SCAN single point with band energies (14 atoms, 216 k-points, bands at 198 k-points): 15 s on 16 vCPUs (AMD EPYC).", "Our DFT code, r²SCAN single point with density of states (14 atoms, 108 k-points, 864-point k-mesh for the density of states): 11 s on 16 vCPUs (AMD EPYC).", "Our DFT code, r²SCAN+SOC single point with density of states (14 atoms, 108 k-points, 864-point k-mesh for the density of states): 35 s on 16 vCPUs (AMD EPYC).", "Together these used 38 vCPU-minutes."]}}